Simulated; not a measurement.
{"formula": "BaSrAg2Zn2", "space_group": "P-3m1", "property": "optical response and colour of a metal", "method": {"name": "r²SCAN", "program": "dft", "known_error": "In our tests on 21 metals, its reflectance near 633 nm missed the measured one by 4 percentage points in the median, but by 19 to 28 in copper, TiN and AuAl₂, and in an earlier test by 38 in VN."}, "notes": ["The spectrum is that of independent particles, without local fields or spin–orbit coupling. The free electrons' damping isn't calculated, but taken as 0.1 eV. The transitions between bands are smeared by 0.1 eV, and their lifetimes, which would smooth peaks and dips, are left out.", "A reflectance is a flat surface's at normal incidence, and the colour is that of its mirror reflection in daylight. They and ε are means over polarisations. The film is free-standing and has that mean ε, and the sunlight is AM1.5G. The sphere is far smaller than the wavelength, and a value for a range is a mean over photon energy.", "r²SCAN puts the filled d bands of Ag too high, so any transitions from them begin too low, in a true metal by some tenths of an eV.", "The lowest plasmon is taken as the first energy at which ε₁ rises through zero with an ε₂ under 2, or under 5 if that zero is sharp. The strongest peak of energy loss can lie far higher. Over 8 eV ε₁ often grazes zero, so the plasmon can be many eV wide, and another zero could have counted. Its energy hasn't been tested against measurement."], "values": {"unscreened_plasma_energy_of_free_electrons_eV": 4.53, "least_unscreened_plasma_energy_over_polarisations_eV": 2.92, "polarisation_of_plasmon_and_onset": "across c", "lowest_plasmon_eV": 8.07, "interband_onset_eV": null, "reflectance_percent": {"450 nm": 68, "550 nm": 67, "633 nm": 66, "650 nm": 66}, "permittivity_at_633_nm": {"ε1": -11, "ε2": 11}, "interband_ε2": {"0.5 eV": 75, "0.75 eV": 37, "1 eV": 23, "1.25 eV": 22, "1.5 eV": 14, "2 eV": 10, "3 eV": 3.1, "5 eV": 3.0}, "plasmonic_quality_−ε1/ε2_at_633_nm": 1.0, "colour_CIELAB": {"L*": 85, "a*": -1, "b*": -1, "C*": 1}, "sunlight_absorbed_by_an_opaque_piece_percent": 30, "daylight_through_a_10_nm_film_percent": 40, "width_of_hyperbolic_range_eV": 0.0, "absorption_of_a_small_sphere_in_water_um2_per_um3": {"400 to 700 nm": 29, "700 to 1350 nm": 6.4}, "mean_interband_ε2_from_800_to_2500_nm": 31}, "structure": {"cell": {"a": 4.653, "c": 8.77}, "sites": [["Ba", "1a", 0, 0, 0], ["Sr", "1b", 0, 0, 0.5], ["Ag", "2d", "1/3", "2/3", 0.2682], ["Zn", "2d", "1/3", "2/3", 0.7321]], "relaxed_in": "r²SCAN", "starting_structure": "a calculated one from the Alexandria database"}, "ground_state": {"method": "r²SCAN", "program": "dft", "energy_above_hull_meV_per_atom": 18, "magnetic_order": "none"}, "notes_on_the_results": {"notes": ["The free electrons' plasma energy is 4.53 eV (5.2 across c and 2.9 along c). The plasmon is given for light polarised across c, where the crystal conducts best. That polarisation's ε₁ first rises through zero at 4.54 eV, but with an ε₂ of 2.1 that is too damped to count as a plasmon. With such a loss a zero counts only if its width is under a fifth of its energy, and this one's width is 1.57 eV. The lowest zero that is sharp, or has little loss, is the plasmon at 8.07 eV. By axis, the lowest plasmons are: none under 8 eV (a zero at 4.54 eV is too damped) across c and 4.68 eV (a zero at 3.70 eV is too damped) along c.", "Up to 8 eV, the mean ε₂ of the transitions between bands has local peaks of 3.5 at 4.0 eV and 4.2 at 5.4 eV. For light polarised across c, the ε₂ of the transitions between bands is already over 1 at 0.3 eV, the lowest energy that is looked at, so no onset is given. A clear window, in which it stays under 1 just above the plasmon, is looked for only where the plasmon lies under 5 eV.", "At 633 nm, by axis, ε is −15 + 13i across c and −2.9 + 8.1i along c. Depending on the polarisation, it reflects 75% across c and 48% along c, a contrast of 27 points.", "Between 0.5 and 5 eV, a small sphere of it in water absorbs with its most prominent peak at 3.33 eV, where its cross-section for each volume is 196 μm² per μm³ and ε is −3.4 + 1.4i for the polarisation that absorbs most. The sphere's plasmon needs ε₁ near −3.5 and a small ε₂.", "From 5.38 eV to 6.27 eV, ε₁ is negative for one polarisation and positive for another, and that is the widest of several such stretches. But to count as hyperbolic it has to be larger in size than ε₂ in both, and no such range is 0.05 eV wide. Within that stretch it comes nearest at 5.92 eV, where ε is −1.1 + 2.7i across c and 1.5 + 2.9i along c."]}, "run_times": {"this_property": ["r²SCAN single point with independent-particle optics (6 atoms, 450 k-points, 56 empty bands, k·p interpolation between the k-points): 9.2 min on 4 vCPUs (AMD EPYC)."]}}